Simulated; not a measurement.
{"fragment": "(CH3)3CNH2", "formula": "C4H11N", "face": "tetragonal WSi₂(112)", "about": "Part of a network of reactions for the thermal atomic layer deposition of WSi2 on itself. The slab was cut from the crystal at rev-vdW-DF2's lattice (a = 3.226, c = 7.858 Å), and is 8.4 Å thick, with its lowest 57% of atoms held and Si outermost. In rev-vdW-DF2 it had the lowest surface energy of 19 endings of 9 low-index faces that aren't polar, each in its smallest cell, at chemical potentials midway between those of the film's equilibria with its two neighbouring solids. In rev-vdW-DF2's tests of this slab with Cl, CO and an adatom, a finer k-mesh than the energies' moved an energy of adsorption by up to 0.005 eV (0.3%), a wider cell (where the site was the same) by 0.04 eV (2.4%), and more held layers by 0.09 eV (5.5%), where the percentages are of those energies' mean size. Its outer atoms shift off their symmetric places, in patterns that lie within 0.02 eV a cell of one another. The film is taken to be this form of the crystal, though it may grow in another, or be amorphous.", "method": "Plane-wave PAW DFT. rev-vdW-DF2 made the structures and vibrations, from starts that learned potentials proposed, and r²SCAN+rVV10, optB88-vdW and RPBE are single points on those structures. optB88-vdW is close kin to rev-vdW-DF2, so their agreement shows little, and RPBE has no dispersion, so it binds large fragments too weakly. A star marks what is adsorbed. Each fragment is alone in its cell on a clean face, where a film that grows is crowded and rough. Energies are electronic, with no zero-point energy unless they say so. The slab is W24Si60, with its lowest 48 atoms held, in a cell of 1.24 nm² by 27.5 Å, with a dipole correction. Its k-mesh is 2×2 shifted for structures and 3×3 for energies, which are extrapolated from a Gaussian smearing of 0.2 eV. Each energy had a search for lower electronic states. rev-vdW-DF2's also tested for a magnet, and the other methods have spin only where it found one. Free molecules and solids were relaxed in rev-vdW-DF2 too, in cells and meshes of their own, and each method has one cutoff for them and the slab. Atoms count as bonded within 1.22 times the sum of their covalent radii plus 0.1 Å, and hollows of different stacking aren't told apart. Wavenumbers are with the slab held still, so by the reduced mass the stretch of a bond to one of its atoms is too low, by up to about half where that atom is much the lighter.", "search": "The learned potential PET-MAD relaxed 112 starts, which were made by docking it at random sites. It then tried 96 changes to the lowest. Another learned potential relaxed 144 more starts. DFT relaxed 4 of the proposed structures.", "known_errors": ["Against 9 binding energies of H, O and small molecules on Ru, Rh and Ir, derived from measurements, the mean absolute error was 0.33 eV (29% of the mean size) in rev-vdW-DF2, 0.49 (43%) in r²SCAN+rVV10, 0.33 (29%) in optB88-vdW and 0.29 (25%) in RPBE. In rev-vdW-DF2, all of them were too strong. RPBE's error is mostly that of NH₃ and two alkanes, which it binds too weakly or not at all. In rev-vdW-DF2, 7 differences between them of over 0.2 eV (0.61 on average) were 25% off, and 100% had the right sign. So rev-vdW-DF2 missed our pass mark (0.2 eV and 25%, with differences under 50% off and 85% right in sign). Trends between faces are barely tested. No measured case had a halogen, a precursor or a large ligand, or was on Mo or a compound.", "A random 75 early fragments were searched again, about three times as hard and from another seed. In rev-vdW-DF2 that found a state over 0.1 eV lower (3% of a mean formation energy) in 6 of them, by at most 0.8 eV. The larger ones among them had had about 50 to 65 starts on PET-MAD, where later ones have 112."], "adsorption_energy_eV": {"reaction": "(CH3)3CNH2(g) → (CH3)3CNH2*", "rev-vdW-DF2": -1.41, "r²SCAN+rVV10": -1.57, "optB88-vdW": -1.44, "RPBE": -0.57, "range": "1.00 eV, 80% of their mean size (0.16 eV without RPBE)", "signs": "agree"}, "formation_energy_eV": {"reaction": "4 CH4(g) + NH3(g) → (CH3)3CNH2* + 4 H2(g)", "rev-vdW-DF2": 1.19, "r²SCAN+rVV10": 1.36, "optB88-vdW": 1.16, "RPBE": 2.76, "range": "1.60 eV, 99% of their mean size (0.20 eV without RPBE)", "signs": "agree"}, "desorption": {"about": "Whole, by detailed balance with an ideal gas, assuming that every collision sticks with no barrier, on 15 sites a nm². It may react sooner. The adsorbate's atoms vibrate harmonically on a rigid slab, with imaginary modes and those under 50 cm⁻¹ raised to that, which understates the entropy of what is loosely bound.", "°C": [200, 300, 400], "rev-vdW-DF2_zero_point_change_on_adsorbing_eV": 0.07, "free_energy_of_adsorption_at_10_Pa_eV": {"rev-vdW-DF2": [-0.06, 0.2, 0.46], "r²SCAN+rVV10": [-0.23, 0.04, 0.3], "optB88-vdW": [-0.1, 0.16, 0.42], "RPBE": [0.77, 1.04, 1.3]}, "log10_rate_constant_per_s": {"rev-vdW-DF2": [3.3, 5.7, 7.3], "r²SCAN+rVV10": [1.6, 4.3, 6.1], "optB88-vdW": [2.9, 5.4, 7.1], "RPBE": [12.2, 13.0, 13.6], "range": [10.6, 8.7, 7.5], "range_without_RPBE": [1.7, 1.4, 1.2]}}, "in_rev-vdW-DF2": {"bonded": "N to 1 Si", "bonds_to_the_slab_Å": {"N14–Si(s)": [2.0]}, "own_bonds_Å": {"C1–C5": 1.53, "C5–C6": 1.53, "C5–C10": 1.53, "C5–N14": 1.52}, "bader_charge_e": -0.01, "bader_charges_e": {"C1": 0.01, "C5": 0.29, "C6": 0.01, "C10": 0.02, "N14": -1.17}, "work_function_eV": {"clean": 4.63, "with_it": 3.44}, "largest_move_of_a_slab_atom_Å": 0.08, "wavenumbers_cm-1": "32 54 55 111 132 196 223 270 285 323 357 405 432 531 679 723 855 909 917 936 992 1010 1098 1118 1181 1252 1291 1355 1358 1385 1420 1424 1429 1444 1456 1459 1548 2929 2931 2938 2997 2999 3003 3015 3018 3023 3252 3316", "poses_and_their_eV_above_it_on_the_structures_mesh": [["N to 1 Si", 0.0], ["N to 1 Si", 0.05]], "structure_Å": "C1 0.00 0.00 3.07; H2 0.71 0.26 3.87; H3 -0.94 0.56 3.24; H4 0.42 0.33 2.11; C5 -0.25 -1.51 3.06; C6 1.04 -2.29 2.80; H7 0.85 -3.37 2.75; H8 1.51 -1.98 1.85; H9 1.76 -2.10 3.61; C10 -0.90 -1.96 4.37; H11 -1.10 -3.04 4.36; H12 -0.23 -1.74 5.22; H13 -1.85 -1.43 4.55; N14 -1.22 -1.81 1.94; H15 -1.59 -2.77 2.03; H16 -2.05 -1.19 2.03; Si(s) -0.74 -1.69 0.00"}, "run_times": ["a search for a fragment's poses with the learned potential PET-MAD (100 atoms): 750 s on 16 vCPUs (AMD EPYC).", "relaxations with a learned potential, and not DFT (100 atoms): 27 s on one shared H100.", "rev-vdW-DF2 relaxation of a slab, 5 runs (84 to 100 atoms): 26 to 389 s each on 16 vCPUs (AMD EPYC, Intel Xeon).", "rev-vdW-DF2 single point on a slab, with a search for lower electronic states, 3 runs (84 to 100 atoms): 15 to 657 s each on 16 vCPUs (AMD EPYC, Intel Xeon).", "r²SCAN+rVV10 single point on a slab, with a search for lower electronic states, 2 runs (84 to 100 atoms): 90 to 135 s each on 16 vCPUs (AMD EPYC).", "optB88-vdW single point on a slab, with a search for lower electronic states, 2 runs (84 to 100 atoms): 30 to 74 s each on 16 vCPUs (AMD EPYC, Intel Xeon).", "RPBE single point on a slab, with a search for lower electronic states, 2 runs (84 to 100 atoms): 39 to 127 s each on 16 vCPUs (Intel Xeon).", "rev-vdW-DF2 force constants of an adsorbate by finite differences in the DFT code, 3 runs (100 atoms): 537 to 710 s each on 16 vCPUs (AMD EPYC, Intel Xeon)."]}